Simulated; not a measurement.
{"formula": "LaRuZn2", "space_group": "C2/c", "property": "Bader charges", "method": {"name": "r²SCAN, with Bader's analysis of the density", "program": "our DFT code", "known_error": "In our tests on over 100 crystals, our DFT code's and VASP's mean charges of an element differed by 0.01 e in the median, and by about 0.3 e at most, in perchlorates, where our DFT code's match a calculation with all the electrons."}, "notes": ["A Bader charge is not an oxidation state: in a salt it's usually smaller, and in an alloy it also counts how the atoms share the space.", "Our own script averages the atoms' charges, and gives any maximum of the density on a bond between two like atoms of a non-metal or metalloid to those atoms.", "Electrons between the atoms, as in an electride, count as an atom's unless the density has a maximum there."], "caution": "The crystal's structure or ground state is in some doubt; see the notes after the results.", "values": {"mean_charges_e": {"La": 1.26, "Ru": -0.91, "Zn": -0.18}, "mean_basin_volumes_Å3": {"La": 22.4, "Ru": 21.2, "Zn": 17.4}}, "structure": {"cell": {"a": 6.112, "b": 11.452, "c": 4.928, "beta": 114.64}, "sites": [["La", "4e", 0, 0.1354, 0.25], ["Ru", "4e", 0, 0.7893, 0.25], ["Zn", "8f", 0.1051, 0.4038, 0.0471]], "relaxed_in": "r²SCAN", "starting_structure": "a calculated one from the Open Quantum Materials Database"}, "ground_state": {"method": "r²SCAN", "program": "our DFT code", "energy_above_hull_meV_per_atom": 28, "magnetic_order": "none"}, "notes_on_the_results": {"notes": ["The remaining notes are on the crystal's structure and ground state.", "The crystal lies 28 meV per atom above another structure of this formula, one built by analogy with a form of Ca₂LaRu, in space group Pnma."]}, "run_times": {"this_property": ["Our DFT code, r²SCAN single point with Bader charges (8 atoms, 576 k-points): 13 s on 16 vCPUs (AMD EPYC)."]}}